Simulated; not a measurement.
{"formula": "NaMnF3", "space_group": "Pnma", "property": "relaxed structure and ground state", "method": {"name": "revPBE+D3", "program": "dft", "in_general": "The crystal is relaxed with density functional theory in a plane-wave PAW code, using revPBE+D3, with spin. That is revPBE, a GGA functional, with the D3(BJ) correction for dispersion forces. DFT starts from a learned potential's guess (PET-MAD or PET-OMat) where that lies near the starting structure, and from the starting structure too where the guess goes far. A few collinear magnetic orders are tried wherever a moment survives, and the relaxation keeps the starting symmetry unless such an order lowers it. All this is at 0 K, for perfectly ordered crystals, without zero-point energy, spin–orbit coupling or a Hubbard U."}, "structure": {"cell": {"a": 5.823, "b": 8.095, "c": 5.599}, "sites": [["Na", "4c", 0.0568, 0.25, 0.5148], ["Mn", "4a", 0, 0, 0], ["F", "4c", 0.4494, 0.25, 0.3836], ["F", "8d", 0.196, 0.5611, 0.3085]], "relaxed_in": "revPBE+D3", "starting_structure": "a measured one from the Crystallography Open Database", "before_relaxation": {"space_group": "Pnma", "cell": {"a": 5.747, "b": 8.004, "c": 5.548}, "sites": [["Na", "4c", 0.0532, 0.25, 0.4926], ["Mn", "4a", 0, 0, 0], ["F", "4c", 0.4466, 0.25, 0.3792], ["F", "8d", 0.1935, 0.5578, 0.3124]]}}, "values": {"volume_Å3_per_atom": 13.2, "density_g_per_cm3": 3.4, "formation_energy_eV_per_atom": -2.489, "band_gap_eV": 2.56, "least_direct_gap_eV": 2.69, "magnetic_order": "antiferromagnetic", "net_spin_moment_μB_per_formula_unit": 0.0, "largest_atomic_spin_moment_μB": 4.17}, "measured": ["Measured at an unlisted temperature: a = 5.747 Å, b = 8.004 Å and c = 5.548 Å (Ricerca Scientifica 39, 21, 1969; COD 1527946). The relaxed volume is 3.4% larger. In the measured cell, the relaxed fractional coordinates put every atom within 0.13 Å of its measured place."], "notes_on_the_results": {"notes": ["Relaxed NaMnF₃: space group Pnma, 20 atoms in the primitive cell, 13.20 Å³ per atom, 3.40 g/cm³", "Neighbours: Na has 8 F at 2.32 to 2.89 Å [1 more F at 3.43 Å]. Mn has 6 F (4 at 2.13 and 2 at 2.15 Å) [MnF₆ octahedron]. F1 has 2 Mn at 2.15 Å and 2 Na at 2.32 and 2.40 Å. F2 has 2 Mn at 2.13 Å (143° apart) and 3 Na (1 at 2.34, 1 at 2.67 and 1 at 2.89 Å). The shortest Na–Mn distance is 3.28 Å and Na–Na 3.93 Å.", "Formation energy: −2.489 eV per atom, from bcc Na (space group Im-3m), antiferromagnetic γ-Mn (space group I4/mmm, not its usual form) and F₂ molecules.", "Magnetism: antiferromagnetic, with no net moment. Spins are opposed in all of the Mn–Mn pairs at 4.04 Å and in none at 5.60 Å. The spins form alternating (110) layers, 2.4 Å apart. The pairs that F bridges at over 140° are Mn–F–Mn at 4.04 Å (141 to 143°), all opposed. The moments within atomic spheres, whose radii are about 0.4 of each atom's shortest bond and so grow with it, are Mn ±4.17 μB.", "This is the lowest state found from 17 collinear starts. On the structure relaxed from parallel spins, rougher runs with fewer k-points give the states these energies in meV per Mn, by the share of Mn–Mn pairs that are opposed: this order (all at 4.05 Å, none at 5.61 Å and none at 5.73 Å), −49; 5/6 at 4.05 Å, none at 5.61 Å and half at 5.73 Å, −42; 2/3 at 4.05 Å, none at 5.61 Å and all at 5.73 Å, −35; 2/3 at 4.05 Å, none at 5.61 Å and half at 5.73 Å, −33; parallel, 0. With each relaxed and with the full k-points, this state lies 50 meV per Mn below parallel spins. The list leaves out further states, from −33 up.", "Band gap (revPBE+D3): 2.56 eV, indirect, from the zone-boundary point k = (0, 0.5, 0.5) to Γ. The least direct gap is 2.69 eV, at Γ. Here k is in the reciprocal axes of the conventional cell."]}, "run_times": {"this_calculation": ["revPBE+D3 single point, 21 runs (spin-polarised): from 6 s (20 atoms, 24 k-points, light settings) to 41 s (40 atoms, 16 k-points, light settings) on 4 vCPUs, summing to 6.4 min.", "revPBE+D3 single point (20 atoms, 150 k-points, spin-polarised): 9 s on 16 vCPUs (AMD EPYC).", "revPBE+D3 relaxation, 2 runs (20 atoms, 36 k-points, spin-polarised): 13 s (6 steps) and 18 s (5 steps) on 16 vCPUs.", "revPBE+D3 single point with band energies, 3 runs (20 atoms, 150 k-points, spin-polarised): from 9 s (bands at 10 k-points) to 13 s (bands at 98 k-points) on 16 vCPUs, summing to 33 s.", "s-dftd3, D3 dispersion energies at several volumes (20 atoms): 1 s on 4 vCPUs (AMD EPYC).", "Together these used 45 vCPU-minutes."]}}